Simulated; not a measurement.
{"formula": "V2FeCo2", "space_group": "Cmc2_1", "property": "orbital make-up of the electronic states", "method": {"name": "r²SCAN, with Löwdin's projections of the states", "program": "our DFT code", "known_error": "In our tests on 61 crystals, our DFT code and VASP agreed within 0.05 eV on a centre and 1 point on a share nine times in ten, but another choice of orbitals often changes a share by 10 to 60% of itself, and typically moves a centre by 0.1 eV, or by 0.3 for an early metal's d and 0.7 for a metal's p."}, "notes": ["Our DFT code projects the states on free atoms' orbitals, made orthogonal by Löwdin's method, and our own script averages over energy, so counts and shares are approximate.", "A shell's centre is the mean energy of the middle 80% of its filled states, over all its element's atoms, and its marks are the means around their 10% and 90% points. Its count includes its share of the bonds, so a formally empty shell has one too.", "Energies are from the Fermi level, and states are counted down to −12 eV, or −17 for V 3d. A shell may have gaps between its marks, so its centre is a mean and needn't be a level. Weight in a distant band can pull a mark far out, and the centre too.", "Densities of states are of both spins, and are converged to about 5%, except beside narrow peaks and in dips. Those at the Fermi level are averaged over about 0.1 eV, so beside a steep edge they take in its tail.", "The rest of the states lies in shells that aren't named, such as most elements' outer s, or in no orbital, as between the atoms. Most metals' empty p shells aren't projected on, so their neighbours' counts and shares take in part of that weight.", "The remaining notes are on the crystal's structure and ground state.", "r²SCAN puts the magnetic metals Cr, Fe and Co too low in energy beside many of their compounds, so one that has been made can seem unstable, most of all where that element is among its competing phases.", "r²SCAN can give a metal moments that are too large, or that the real one lacks, and can choose the wrong order."], "structure": {"cell": {"a": 4.092, "b": 11.913, "c": 4.857}, "sites": [["V", "4a", 0, 0.0863, 0], ["V", "4a", 0, 0.2961, 0.1779], ["Fe", "4a", 0, 0.1153, 0.4948], ["Co", "4a", 0, 0.3146, 0.6705], ["Co", "4a", 0, 0.4944, 0.3261]], "relaxed_in": "r²SCAN", "starting_structure": "a calculated one from the Alexandria database"}, "values": {"filled_shells": {"V 3d": {"electrons_per_atom": 4.0, "centre_eV": -2.21, "lower_mark_eV": -4.3, "upper_mark_eV": -0.5}, "Fe 3d": {"electrons_per_atom": 6.8, "centre_eV": -2.57, "lower_mark_eV": -4.3, "upper_mark_eV": -0.8}, "Co 3d": {"electrons_per_atom": 7.8, "centre_eV": -2.69, "lower_mark_eV": -4.4, "upper_mark_eV": -1.0}}, "states_at_the_fermi_level_per_eV_per_atom": 0.61, "mean_states_per_eV_per_atom_in_ranges_from_the_fermi_level": {"−1.5 to 0 eV": 1.06, "−0.3 to 0 eV": 0.75, "0 to 0.3 eV": 0.71, "0 to 1.5 eV": 1.2}, "shares_at_the_fermi_level_percent": {"V 3d": 42, "Co 3d": 29, "Fe 3d": 16, "the rest": 13}, "states_at_the_fermi_level_per_eV_per_atom_of_its_element": {"V 3d": 0.64, "Fe 3d": 0.48, "Co 3d": 0.45}}, "ground_state": {"method": "r²SCAN", "program": "our DFT code", "energy_above_hull_meV_per_atom": 218, "magnetic_order": "antiferromagnetic"}, "notes_on_the_results": {"notes": ["Within 1.5 eV of the Fermi level the density of states, per eV and atom and averaged over about 0.1 eV, is highest (1.72) at +1.05 eV. Within 1.5 eV of the Fermi level it is lowest (0.61) at the Fermi level."]}, "run_times": {"this_property": ["Our DFT code, r²SCAN single point with density of states (20 atoms, 216 k-points, 1,344-point k-mesh for the density of states, spin-polarised): 3.4 min on 16 vCPUs (AMD EPYC)."]}}